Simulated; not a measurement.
{"formula": "Sc7Co2S2", "space_group": "Imm2", "property": "optical response and colour of a metal", "method": {"name": "r²SCAN", "program": "dft", "known_error": "In our tests on 21 metals, its reflectance near 633 nm missed the measured one by 4 percentage points in the median, but by 19 to 28 in copper, TiN and AuAl₂, and in an earlier test by 38 in VN."}, "notes": ["The spectrum is that of independent particles, without local fields or spin–orbit coupling. The free electrons' damping isn't calculated, but taken as 0.1 eV. The transitions between bands are smeared by 0.1 eV, and their lifetimes, which would smooth peaks and dips, are left out.", "A reflectance is a flat surface's at normal incidence, and the colour is that of its mirror reflection in daylight. They and ε are means over polarisations. The film is free-standing and has that mean ε, and the sunlight is AM1.5G. The sphere is far smaller than the wavelength, and a value for a range is a mean over photon energy.", "The lowest plasmon is taken as the first energy at which ε₁ rises through zero with an ε₂ under 2, or under 5 if that zero is sharp. The strongest peak of energy loss can lie far higher. Over 8 eV ε₁ often grazes zero, so the plasmon can be many eV wide, and another zero could have counted. Its energy hasn't been tested against measurement."], "values": {"unscreened_plasma_energy_of_free_electrons_eV": 1.43, "least_unscreened_plasma_energy_over_polarisations_eV": 0.93, "polarisation_of_plasmon_and_onset": "along a", "lowest_plasmon_eV": 10.79, "interband_onset_eV": null, "reflectance_percent": {"450 nm": 46, "550 nm": 47, "633 nm": 47, "650 nm": 47}, "permittivity_at_633_nm": {"ε1": 3.5, "ε2": 17}, "interband_ε2": {"0.5 eV": 48, "0.75 eV": 40, "1 eV": 34, "1.25 eV": 21, "1.5 eV": 18, "2 eV": 17, "3 eV": 11, "5 eV": 7.3}, "colour_CIELAB": {"L*": 74, "a*": 0, "b*": 2, "C*": 2}, "sunlight_absorbed_by_an_opaque_piece_percent": 49, "daylight_through_a_10_nm_film_percent": 29, "width_of_hyperbolic_range_eV": 0.0, "absorption_of_a_small_sphere_in_water_um2_per_um3": {"400 to 700 nm": 17, "700 to 1350 nm": 6.2}, "mean_interband_ε2_from_800_to_2500_nm": 32}, "structure": {"cell": {"a": 3.524, "b": 13.634, "c": 8.438}, "sites": [["Sc", "2a", 0, 0, 0], ["Sc", "4d", 0, 0.1218, 0.4065], ["Sc", "4d", 0, 0.3153, 0.6209], ["Sc", "4d", 0, 0.3641, 0.2525], ["Co", "4d", 0, 0.237, 0.9264], ["S", "2a", 0, 0, 0.6544], ["S", "2b", 0, 0.5, 0.7491]], "relaxed_in": "r²SCAN", "starting_structure": "a guess, made by putting other elements into another crystal's structure, and relaxing or resizing it with learned potentials"}, "ground_state": {"method": "r²SCAN", "program": "dft", "energy_above_hull_meV_per_atom": 15, "magnetic_order": "none"}, "notes_on_the_results": {"notes": ["The free electrons' plasma energy is 1.43 eV (2.1 along a, 0.9 along b and 1.0 along c). The plasmon is given for light polarised along a, where the crystal conducts best. That polarisation's ε₁ first rises through zero at 0.27 eV, but with an ε₂ of 87 that is too damped to count as a plasmon. The lowest zero that is sharp, or has little loss, is the plasmon at 10.79 eV.", "For light polarised along a, the ε₂ of the transitions between bands is already over 1 at 0.3 eV, the lowest energy that is looked at, so no onset is given. A clear window, in which it stays under 1 just above the plasmon, is looked for only where the plasmon lies under 5 eV.", "At 633 nm, depending on the polarisation, it reflects 46% along a, 46% along b and 51% along c, a contrast of 5 points.", "The absorption of a small sphere of it in water has no strong, clear peak between 0.5 and 5 eV, but rises to 64 μm² per μm³ by 5 eV. The sphere's plasmon needs ε₁ near −3.5 and a small ε₂.", "From 2.08 eV to 3.16 eV, ε₁ is negative for one polarisation and positive for another, and that is the widest of several such stretches. But to count as hyperbolic it has to be larger in size than ε₂ in both, and no such range is 0.05 eV wide. Within that stretch it comes nearest at 2.79 eV, where ε is 0.54 + 12i along a, 1.7 + 14i along b and −1.4 + 12i along c."]}, "run_times": {"this_property": ["r²SCAN single point with independent-particle optics (11 atoms, 288 k-points, 72-point k-mesh for the optics, 168 bands, k·p interpolation between the k-points): 2.4 min on 4 vCPUs (AMD EPYC)."]}}